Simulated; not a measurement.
{"series": "Rh(CH2CHCH2)(CH2CHCH)* → Rh(CH2CHCH2)* + CH2CHCH*, on the clean faces of conductors", "what_changes": "the face", "about": "These values are gathered from the members' own records, and the series may have further members that aren't given here. A pair of members is compared in the methods that have both. The methods disagree on it if two put it in opposite orders, each by more than any stated margin, and it's otherwise too close to tell if one is within that margin. Signs are counted likewise. A percentage is null where the mean size is within the margin. Agreement between methods doesn't show that they're right.", "quantities": [{"quantity": "the reaction's energy, in eV", "methods_and_checks": ["Plane-wave PAW DFT. rev-vdW-DF2 made the structures and vibrations, from starts that learned potentials proposed, and r²SCAN+rVV10, optB88-vdW and RPBE are single points on those structures. optB88-vdW is close kin to rev-vdW-DF2, so their agreement shows little, and RPBE has no dispersion, so it binds large fragments too weakly. A star marks what is adsorbed. Each fragment is alone in its cell on a clean face, where a film that grows is crowded and rough. Energies are electronic, with no zero-point energy unless they say so. Against 9 binding energies of H, O and small molecules on Ru, Rh and Ir, derived from measurements, the mean absolute error was 0.33 eV (29% of the mean size) in rev-vdW-DF2, 0.49 (43%) in r²SCAN+rVV10, 0.33 (29%) in optB88-vdW and 0.29 (25%) in RPBE. In rev-vdW-DF2, all of them were too strong. RPBE's error is mostly that of NH₃ and two alkanes, which it binds too weakly or not at all. In rev-vdW-DF2, 7 differences between them of over 0.2 eV (0.61 on average) were 25% off, and 100% had the right sign. So rev-vdW-DF2 missed our pass mark (0.2 eV and 25%, with differences under 50% off and 85% right in sign). Trends between faces are barely tested. No measured case had a halogen, a precursor or a large ligand, or was on Mo or a compound. In all 26 whole reactions that were checked against tabulated enthalpies (of metal halides, carbonyls and RuO₄), all four methods put the way from the gaseous precursor to the film too far uphill, by a mean 1.6 to 1.9 eV a molecule (47% to 57% of the mean size). Their spread doesn't show this error, and how it's shared among the steps is unknown."], "members": [{"member": "MnP-type RhSi(011)", "rev-vdW-DF2": -0.26, "r²SCAN+rVV10": -0.31, "optB88-vdW": -0.27, "RPBE": -0.56}, {"member": "Rh(100)", "rev-vdW-DF2": 0.01, "r²SCAN+rVV10": -0.03, "optB88-vdW": 0.03, "RPBE": -0.03}, {"member": "Rh(111)", "rev-vdW-DF2": 0.38, "r²SCAN+rVV10": 0.45, "optB88-vdW": 0.4, "RPBE": 0.1}, {"member": "Rh(211)", "rev-vdW-DF2": -0.04, "r²SCAN+rVV10": -0.09, "optB88-vdW": -0.1, "RPBE": -0.07}, {"member": "RhAl(110)", "rev-vdW-DF2": 1.11, "r²SCAN+rVV10": 1.1, "optB88-vdW": 1.07, "RPBE": 0.91}], "agreement": {"margin": 0.05, "all methods but RPBE": {"on_each_member's_sign": {"agree": 3, "disagree": 0, "too_close_to_tell": 2}, "on_each_pair's_order": {"agree": 9, "disagree": 0, "too_close_to_tell": 1}}, "all methods": {"on_each_member's_sign": {"agree": 3, "disagree": 0, "too_close_to_tell": 2}, "on_each_pair's_order": {"agree": 9, "disagree": 0, "too_close_to_tell": 1}}, "r²SCAN+rVV10 against rev-vdW-DF2": {"on_each_member's_sign": {"agree": 3, "disagree": 0, "too_close_to_tell": 2}, "on_each_pair's_order": {"agree": 9, "disagree": 0, "too_close_to_tell": 1}, "mean_difference": -0.016, "mean_absolute_difference_as_percent_of_the_mean_size": 12.2, "mean_absolute_difference_in_changes_between_members_as_percent_of_their_mean_size": 8.9}, "optB88-vdW against rev-vdW-DF2": {"on_each_member's_sign": {"agree": 3, "disagree": 0, "too_close_to_tell": 2}, "on_each_pair's_order": {"agree": 9, "disagree": 0, "too_close_to_tell": 1}, "mean_difference": -0.014, "mean_absolute_difference_as_percent_of_the_mean_size": 8.3, "mean_absolute_difference_in_changes_between_members_as_percent_of_their_mean_size": 7.0}, "RPBE against rev-vdW-DF2": {"on_each_member's_sign": {"agree": 3, "disagree": 0, "too_close_to_tell": 2}, "on_each_pair's_order": {"agree": 9, "disagree": 0, "too_close_to_tell": 1}, "mean_difference": -0.17, "mean_absolute_difference_as_percent_of_the_mean_size": 47.2, "mean_absolute_difference_in_changes_between_members_as_percent_of_their_mean_size": 24.7}}}, {"quantity": "the barrier, as the rise from the reactants to the highest of them, the top and the products, in eV", "methods_and_checks": ["Plane-wave PAW DFT. rev-vdW-DF2 made the structures and vibrations, from starts that learned potentials proposed, and r²SCAN+rVV10, optB88-vdW and RPBE are single points on those structures. optB88-vdW is close kin to rev-vdW-DF2, so their agreement shows little, and RPBE has no dispersion, so it binds large fragments too weakly. A star marks what is adsorbed. Each fragment is alone in its cell on a clean face, where a film that grows is crowded and rough. Energies are electronic, with no zero-point energy unless they say so. Against 15 barriers of small molecules on Ru, Rh, Ir and NiAl, derived from measurements (three are those of functionals that match molecular beams, one of them RPBE), the mean absolute error was 0.41 eV (46% of the mean size) in rev-vdW-DF2, 0.50 (55%) in r²SCAN+rVV10, 0.35 (39%) in optB88-vdW and 0.16 (18%) in RPBE. On average rev-vdW-DF2 put the 7 from the gas 0.56 eV (77%) too low, the 5 splittings on the surface 0.29 eV (31%) too low and the 3 recombinations 0.28 eV (22%) too high. In rev-vdW-DF2, 29 differences between them of over 0.2 eV (0.87 on average) were 58% off, and 86% had the right sign. So rev-vdW-DF2 missed our pass mark (0.2 eV and 25%, with differences under 50% off and 85% right in sign). RPBE met it. Trends between faces are barely tested. No measured case had a halogen, a precursor or a large ligand, or was on Mo or a silicide. In all 26 whole reactions that were checked against tabulated enthalpies (of metal halides, carbonyls and RuO₄), all four methods put the way from the gaseous precursor to the film too far uphill, by a mean 1.6 to 1.9 eV a molecule (47% to 57% of the mean size). Their spread doesn't show this error, and how it's shared among the steps is unknown."], "members": [{"member": "MnP-type RhSi(011)", "note": "On a rigid slab the saddle has no imaginary mode, so its lowest one is left out of the rates. ", "rev-vdW-DF2": 0.55, "r²SCAN+rVV10": 0.56, "optB88-vdW": 0.43, "RPBE": 0.19}, {"member": "Rh(100)", "rev-vdW-DF2": 0.22, "r²SCAN+rVV10": 0.24, "optB88-vdW": 0.2, "RPBE": 0.09}, {"member": "Rh(111)", "note": "On a rigid slab the saddle has no imaginary mode, so its lowest one is left out of the rates.", "rev-vdW-DF2": 0.4, "r²SCAN+rVV10": 0.46, "optB88-vdW": 0.43, "RPBE": 0.2}, {"member": "Rh(211)", "note": "The Rh–C distance is already 2.74 Å in the minimum before this saddle, which is past what counts as a bond. On a rigid slab the saddle has no imaginary mode, so its lowest one is left out of the rates.", "rev-vdW-DF2": 0.25, "r²SCAN+rVV10": 0.26, "optB88-vdW": 0.18, "RPBE": 0.12}, {"member": "RhAl(110)", "note": "On the lowest proposed path DFT found no saddle, and its start relaxed straight to the products.", "r²SCAN+rVV10": 1.12, "optB88-vdW": 1.11, "RPBE": 1.01}]}]}